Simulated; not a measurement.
{"formula": "PbY6O12", "space_group": "P-1", "property": "band gap", "method": {"name": "HSE06, without phonons or spin–orbit coupling, but for the values that name the coupling", "program": "dft", "known_error": "We have no test on such magnets, and in our tests on 44 magnetic insulators of 3d metals HSE06 missed the measured gap by 0.7 eV on average."}, "notes": ["The least direct gap is taken within one spin.", "Whether the gap is direct is judged in the zone of the magnetic cell, which is twice as large as the crystal's primitive cell and folds its bands.", "That is with the moments along c, and is only an estimate, since a magnet's band edges may be other states in the two methods.", "The remaining notes are on the crystal's structure and ground state.", "r²SCAN can choose the wrong magnetic order, or give one to a crystal that really has none."], "caution": "The crystal's structure or ground state is in some doubt; see the notes after the results.", "values": {"band_gap_eV": 1.71, "gap_type": "indirect", "least_direct_gap_eV": 1.78, "band_gap_with_spin_orbit_eV": 1.69, "sizes_of_the_largest_moments_within_atomic_spheres_μB": {"O": 0.46}}, "structure": {"cell": {"a": 6.366, "b": 6.594, "c": 6.64, "alpha": 98.67, "beta": 102.47, "gamma": 96.7}, "sites": [["Pb", "1a", 0, 0, 0], ["Y", "2i", 0.1519, 0.6127, 0.2938], ["Y", "2i", 0.3048, 0.1299, 0.6016], ["Y", "2i", 0.3831, 0.6866, 0.8531], ["O", "2i", 0.0465, 0.682, 0.93], ["O", "2i", 0.0535, 0.9392, 0.312], ["O", "2i", 0.1593, 0.4352, 0.5721], ["O", "2i", 0.3375, 0.0551, 0.9449], ["O", "2i", 0.4214, 0.819, 0.5688], ["O", "2i", 0.4506, 0.5951, 0.1809]], "relaxed_in": "r²SCAN", "starting_structure": "a calculated one from the Alexandria database"}, "ground_state": {"method": "r²SCAN", "program": "dft", "energy_above_hull_meV_per_atom": 60, "band_gap_eV": 0.68, "band_gap_with_spin_orbit_eV": 0.67, "magnetic_order": "ferrimagnetic", "kind_of_order_is_decided_in_this_method": false}, "notes_on_the_results": {"notes": ["Both edges belong to the minority spin.", "The gap with spin–orbit coupling is HSE06's, less the 0.02 eV that the coupling takes from the gap in r²SCAN on this structure.", "The coupling changes the ground state's gap by at most a third, and on average narrows its direct gaps by under a third of the least one, so the bands are taken not to be inverted by it.", "The remaining notes are on the crystal's structure and ground state.", "The crystal's relaxation began in space group R-3 with 19 atoms in the primitive cell, and didn't keep that symmetry.", "Against the structure on which the magnetic orders were first compared, the lowest one's relaxation strains the crystal by up to 4.9% and shifts atoms by up to 0.16 Å.", "The ground state's band edges weren't searched for again with spin–orbit coupling, so its gap with that may be too wide."]}, "run_times": {"this_property": ["HSE06 single point with band energies (38 atoms, 18 k-points, bands at 6 k-points, spin-polarised): 3.4 min on 32 vCPUs (Intel Xeon)."]}}